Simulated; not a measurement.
{"formula": "TiIrAuZn", "space_group": "P4mm", "property": "orbital make-up of the electronic states", "method": {"name": "r²SCAN, with Löwdin's projections of the states", "program": "our DFT code", "known_error": "In our tests on 61 crystals, our DFT code and VASP agreed within 0.05 eV on a centre and 1 point on a share nine times in ten, but another choice of orbitals often changes a share by 10 to 60% of itself, and typically moves a centre by 0.1 eV, or by 0.3 for an early metal's d and 0.7 for a metal's p."}, "notes": ["Our DFT code projects the states on free atoms' orbitals, made orthogonal by Löwdin's method, and our own script averages over energy, so counts and shares are approximate.", "A shell's centre is the mean energy of the middle 80% of its filled states, over all its element's atoms, and its marks are the means around their 10% and 90% points. Its count includes its share of the bonds, so a formally empty shell has one too.", "In our tests against measurement (in arXiv:1505.05245 and arXiv:2007.11150), r²SCAN put the d states of Zn and Cd 1.6 to 3.2 eV too high.", "Energies are from the Fermi level, and states are counted down to −12 eV, or −17 for Ti 3d and Zn 3d. A shell may have gaps between its marks, so its centre is a mean and needn't be a level. Weight in a distant band can pull a mark far out, and the centre too.", "Densities of states are of both spins, and are converged to about 5%, except beside narrow peaks and in dips. Those at the Fermi level are averaged over about 0.1 eV, so beside a steep edge they take in its tail.", "The rest of the states lies in shells that aren't named, such as most elements' outer s, or in no orbital, as between the atoms. Most metals' empty p shells aren't projected on, so their neighbours' counts and shares take in part of that weight.", "These states are calculated without spin–orbit coupling, which would split Au 5d and Ir 5d."], "values": {"filled_shells": {"Ti 3d": {"electrons_per_atom": 2.9, "centre_eV": -2.58, "lower_mark_eV": -5.4, "upper_mark_eV": -0.3}, "Ir 5d": {"electrons_per_atom": 8.1, "centre_eV": -3.35, "lower_mark_eV": -5.6, "upper_mark_eV": -1.7}, "Au 5d": {"electrons_per_atom": 9.7, "centre_eV": -5.17, "lower_mark_eV": -6.8, "upper_mark_eV": -3.5}, "Zn 3d": {"electrons_per_atom": 10.0, "centre_eV": -7.58, "lower_mark_eV": -8.0, "upper_mark_eV": -6.4}}, "states_at_the_fermi_level_per_eV_per_atom": 0.49, "mean_states_per_eV_per_atom_in_ranges_from_the_fermi_level": {"−1.5 to 0 eV": 0.44, "−0.3 to 0 eV": 0.46, "0 to 0.3 eV": 0.57, "0 to 1.5 eV": 0.68}, "shares_at_the_fermi_level_percent": {"Ti 3d": 58, "Ir 5d": 16, "Au 5d": 5, "the rest": 20}, "states_at_the_fermi_level_per_eV_per_atom_of_its_element": {"Ti 3d": 1.13, "Ir 5d": 0.31, "Au 5d": 0.1, "Zn 3d": 0.007}}, "structure": {"cell": {"a": 2.95, "c": 7.034}, "sites": [["Ti", "1a", 0, 0, 0], ["Ir", "1b", 0.5, 0.5, 0.2225], ["Au", "1b", 0.5, 0.5, 0.7149], ["Zn", "1a", 0, 0, 0.4598]], "relaxed_in": "r²SCAN", "starting_structure": "a calculated one from the Alexandria database"}, "ground_state": {"method": "r²SCAN", "program": "our DFT code", "energy_above_hull_meV_per_atom": 53, "magnetic_order": "none"}, "notes_on_the_results": {"notes": ["Within 1.5 eV of the Fermi level the density of states, per eV and atom and averaged over about 0.1 eV, is highest (0.93) at +0.50 eV. Within 1.5 eV of the Fermi level it is lowest (0.39) at −0.40 eV."]}, "run_times": {"this_property": ["Our DFT code, r²SCAN single point with density of states (4 atoms, 720 k-points, 4,840-point k-mesh for the density of states): 48 s on 4 vCPUs (Intel Xeon)."]}}